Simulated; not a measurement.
{"formula": "Ca8Sn2Bi", "space_group": "C2/m", "property": "magnetic ground state among collinear orders", "method": {"name": "r²SCAN", "program": "dft", "known_error": "On metals with no moment on V to Ni or in an f shell in our tests, it told rightly whether a magnet has a net moment or is an antiferromagnet in 4 of 7, gave moments to 7 of 18 that have no magnetic order, and made weak magnets' moments several times too large. Its competing phases and elements may have used any of our builds. Put on one zero, their energies agreed within 0.13 meV per atom in nine of ten, but about one magnetic run in fifty ended in another state."}, "notes": ["The moments are spins alone, and a site's is that within a sphere whose radius is about 0.4 of its atom's shortest bond.", "A label such as Ca1 counts that element's sites, in the structure's order.", "The values leave out spin–orbit coupling."], "structure": {"cell": {"a": 20.944, "b": 5.1, "c": 7.362, "beta": 102.99}, "sites": [["Ca", "4i", 0.0958, 0, 0.452], ["Ca", "4i", 0.1629, 0, 0.989], ["Ca", "4i", 0.2767, 0, 0.6725], ["Ca", "4i", 0.4653, 0, 0.2194], ["Sn", "4i", 0.3172, 0, 0.2687], ["Bi", "2a", 0, 0, 0]], "relaxed_in": "r²SCAN", "starting_structure": "a calculated one from the Alexandria database"}, "values": {"magnetic_order": "antiferromagnetic", "kind_of_order_is_decided_in_this_method": true, "net_moment_μB_per_formula_unit": 0.0, "site_moments_μB": {"Ca1": [0.11, -0.11], "Ca2": [0.06, -0.06], "Ca3": [0.11, -0.11]}}, "ground_state": {"method": "r²SCAN", "program": "dft", "energy_above_hull_meV_per_atom": 98}, "notes_on_the_results": {"notes": ["Spins are parallel out to 5.10 Å, and opposed in all of the Ca3–Ca3 pairs at 5.78 Å and in none of the Ca1–Ca3 pairs at 6.34 Å. Only some starts reach its moments, and DFT often gives such a metal moments that the real one lacks, so this one's may not be real.", "This is the lowest state found from 13 collinear starts. With the two compared states relaxed and with the full k-points, this state lies 11.3 meV per magnetic atom below parallel spins. The atoms that count as magnetic here are half of the Ca."]}}